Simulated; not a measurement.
{"formula": "Rb3Ca(AsO4)2", "space_group": "C2/m", "property": "relaxed structure and formation energy", "method": {"name": "r²SCAN", "program": "dft", "known_error": "On oxides and halides in our tests, it missed measured formation enthalpies by 0.07 eV per atom and volumes by 1% on average. Its competing phases and elements may have used any of our builds. Put on one zero, their energies agreed within 0.13 meV per atom in nine of ten, but about one magnetic run in fifty ended in another state."}, "notes": ["The hull is built from a list of measured and predicted phases of these elements, in the same method. Most of those were relaxed by a learned potential and then loosely by DFT, which in a few left the potential's cell as it was.", "A label such as Rb1 counts that element's sites, in the structure's order.", "The formation energy is relative to bcc Rb, fcc Ca, black As (not its usual form) and O₂ molecules.", "Our list of phases has no other structure of this formula, so none was compared.", "Where the moments lie on non-metals, the gap in r²SCAN can be far narrower than a hybrid functional's.", "r²SCAN can choose the wrong magnetic order, or give one to a crystal that really has none."], "caution": "Some of these results are doubtful; see the notes after them.", "structure": {"cell": {"a": 10.397, "b": 5.985, "c": 7.746, "beta": 97.89}, "sites": [["Rb", "2a", 0, 0, 0], ["Rb", "4i", 0.3245, 0, 0.31], ["Ca", "2c", 0, 0, 0.5], ["As", "4i", 0.353, 0, 0.7517], ["O", "4i", 0.1895, 0, 0.7091], ["O", "4i", 0.388, 0, 0.9756], ["O", "8j", 0.0851, 0.269, 0.3302]], "relaxed_in": "r²SCAN", "before_relaxation": {"source": "a calculated one, made by putting other elements into a structure from the Materials Project or the Crystallography Open Database and relaxing it with the learned potential PET-OMat", "space_group": "C2/m", "cell": {"a": 10.527, "b": 6.074, "c": 7.987, "beta": 96.35}, "sites": [["Rb", "2a", 0, 0, 0], ["Rb", "4i", 0.328, 0, 0.3032], ["Ca", "2c", 0, 0, 0.5], ["As", "4i", 0.3487, 0, 0.7463], ["O", "4i", 0.1847, 0, 0.708], ["O", "4i", 0.3822, 0, 0.9661], ["O", "8j", 0.0881, 0.2677, 0.3347]]}}, "values": {"formation_energy_eV_per_atom": -1.941, "energy_above_hull_meV_per_atom": 38, "cohesive_energy_eV_per_atom": 4.28, "band_gap_eV": 1.34, "gap_is_direct": false, "least_direct_gap_eV": 1.44, "density_g_per_cm3": 4.0, "volume_Å3_per_atom": 17.05, "magnetic_order": "ferromagnetic", "kind_of_order_is_decided_in_this_method": false, "net_moment_μB_per_formula_unit": 1.0, "dimensions_of_bonding": 3, "is_polar": false, "nearest_neighbours_Å": {"As–O": 1.69, "Ca–O": 2.33, "Rb–O": 2.76}, "neighbours": {"Rb1": "10 O (4 at 3.05, 2 at 3.19 and 4 at 3.21 Å)", "Rb2": "9 O at 2.76 to 3.14 Å [1 more O at 3.57 Å]", "Ca": "6 O (4 at 2.33 and 2 at 2.37 Å) [CaO₆ octahedron]", "As": "4 O (3 at 1.69 and 1 at 1.72 Å) [AsO₄ tetrahedron]", "O1": "1 As at 1.69 Å, 1 Ca at 2.37 Å and 3 Rb (2 at 3.00 and 1 at 3.19 Å)", "O2": "1 As at 1.72 Å and 3 Rb (1 at 2.76 and 2 at 3.21 Å)", "O3": "1 As at 1.69 Å, 1 Ca at 2.33 Å and 4 Rb at 2.99 to 3.14 Å"}, "shortest_distances_of_other_pairs_Å": {"Rb–As": 3.39, "Rb–Ca": 3.7, "Rb–Rb": 3.86}, "lowest_mixture_of_other_formulas": [{"formula": "Rb2CaAs2O7", "space_group": "P2_1/c", "share_of_atoms": 0.468, "formation_energy_eV_per_atom": -2.062, "structure_is_by_analogy": true}, {"formula": "Rb3AsO4", "space_group": "Pnma", "share_of_atoms": 0.364, "formation_energy_eV_per_atom": -1.857, "structure_is_by_analogy": true}, {"formula": "Ca5(AsO4)3(O2)", "space_group": "P6_3/m", "share_of_atoms": 0.143, "formation_energy_eV_per_atom": -2.371, "structure_is_from": "the Materials Project"}, {"formula": "O2", "space_group": "C2/m", "share_of_atoms": 0.026, "formation_energy_eV_per_atom": -0.028, "structure_is_from": "the Materials Project"}], "energy_above_that_mixture_meV_per_atom": 38}, "notes_on_the_results": {"notes": ["DFT reaches this structure both by itself and after a learned potential has taken the relaxation's first steps. No distortion of lower symmetry was looked for, except any that an order of spins or orbitals brings, so the crystal may be unstable against one.", "The lowest orders that were compared lie within 1 meV per magnetic atom of each other, so in this method the crystal would order only below about 10 K, if at all, unless other pairs of spins couple more strongly.", "Through its 6 O, Ca shares corners with 6 As. Through its 4 O, As shares corners with 3 Ca. That count leaves out Rb.", "The magnetic order is undecided, since the lowest states are too close to rank with confidence.", "The gap depends on the order: in r²SCAN and on the same k-points, another state, with opposed spins and no net moment, has a gap that is 0.06 eV wider.", "The band gap is indirect, from the zone-boundary point k = (0, 0, 0.5) to the zone-boundary point k = (1, 0, −0.5). Both edges of the gap belong to the minority spin. The least direct gap within one spin lies at a point near k = (0.74, 0.01, −0.17). Here k is in the reciprocal axes of the conventional cell."]}, "run_times": {"relaxation_and_ground_state": ["The learned potential PET-MAD, first guess at the structure, which DFT may not use (14 atoms): 11 s on 4 vCPUs (AMD EPYC).", "r²SCAN single point, 13 runs: from 5 s (14 atoms, 30 k-points, light settings) to 24 s (14 atoms, 48 k-points, spin-polarised) on 4 vCPUs, summing to 2.8 min.", "r²SCAN single point, 7 runs (spin-polarised): from 5 s (28 atoms, 18 k-points, light settings) to 19 s (28 atoms, 98 k-points) on 16 vCPUs, summing to 87 s.", "r²SCAN relaxation, 2 runs (14 atoms, spin-polarised): 13 s (75 k-points, 8 steps) and 13 s (36 k-points, 6 steps) on 16 vCPUs.", "r²SCAN single point (14 atoms, 30 k-points, spin-polarised, light settings): 37 s on 4 vCPUs (AMD EPYC).", "r²SCAN single point with band energies, 3 runs (14 atoms, 196 k-points, spin-polarised): from 10 s (bands at 54 k-points) to 18 s (bands at 17 k-points) on 16 vCPUs, summing to 40 s.", "Together these used 55 vCPU-minutes."]}}